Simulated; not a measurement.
{"formula": "C12H14N2O", "space_group": "P2_1", "property": "orbital make-up of the electronic states", "method": {"name": "r²SCAN+rVV10, with Löwdin's projections of the states", "program": "our DFT code", "known_error": "In our tests on 61 crystals, our DFT code and VASP agreed within 0.05 eV on a centre and 1 point on a share nine times in ten, but another choice of orbitals often changes a share by 10 to 60% of itself, and typically moves a centre by 0.1 eV, or by 0.3 for an early metal's d and 0.7 for a metal's p."}, "notes": ["Our DFT code projects the states on free atoms' orbitals, made orthogonal by Löwdin's method, and our own script averages over energy, so counts and shares are approximate.", "A shell's centre is the mean energy of the middle 80% of its filled states, over all its element's atoms, and its marks are the means around their 10% and 90% points. Its count includes its share of the bonds, so a formally empty shell has one too.", "Energies are from the valence-band top, and states are counted down to −12 eV. A shell may have gaps between its marks, so its centre is a mean and needn't be a level. Weight in a distant band can pull a mark far out, and the centre too.", "The shares of the highest filled and the lowest empty state are means over any states that are degenerate with them. Those within 0.3 eV can differ, since a flatter band nearby can outweigh that state.", "The rest of the states lies in shells that aren't named, such as most elements' outer s, or in no orbital, as between the atoms.", "The remaining notes are on the crystal's structure and ground state.", "In a crystal of molecules, the gap in r²SCAN+rVV10 was typically 35 to 45% narrower than by G₀W₀ in our tests."], "caution": "Some of these results are doubtful; see the notes after them.", "values": {"filled_shells": {"C 2p": {"electrons_per_atom": 2.9, "centre_eV": -4.58, "lower_mark_eV": -9.2, "upper_mark_eV": -0.6}, "H 1s": {"electrons_per_atom": 0.7, "centre_eV": -5.62, "lower_mark_eV": -10.0, "upper_mark_eV": -2.5}, "O 2p": {"electrons_per_atom": 4.8, "centre_eV": -3.26, "lower_mark_eV": -7.9, "upper_mark_eV": -0.5}, "N 2p": {"electrons_per_atom": 3.4, "centre_eV": -4.53, "lower_mark_eV": -10.1, "upper_mark_eV": -1.3}}, "shares_within_0.3_eV_of_the_valence_band_top_percent": {"C 2p": 87, "O 2p": 7, "N 2p": 4, "H 1s": 1, "the rest": 1}, "shares_within_0.3_eV_of_the_conduction_band_bottom_percent": {"C 2p": 88, "H 1s": 3, "the rest": 8}, "shares_of_the_highest_filled_state_percent": {"C 2p": 88, "N 2p": 5, "O 2p": 5, "H 1s": 1, "the rest": 1}, "shares_of_the_lowest_empty_state_percent": {"C 2p": 88, "H 1s": 3, "N 2p": 1, "the rest": 8}}, "structure": {"cell": {"a": 7.787, "b": 5.848, "c": 11.439, "beta": 90.06}, "sites": [["C", "2a", 0.02, 0, 0.3932], ["C", "2a", 0.063, 0.3407, 0.3188], ["C", "2a", 0.1095, 0.7994, 0.6711], ["C", "2a", 0.1687, 0.8899, 0.9902], ["C", "2a", 0.221, 0.0334, 0.0803], ["C", "2a", 0.244, 0.6758, 0.9768], ["C", "2a", 0.3284, 0.1075, 0.369], ["C", "2a", 0.3497, 0.9663, 0.1581], ["C", "2a", 0.3701, 0.6055, 0.0553], ["C", "2a", 0.4121, 0.2751, 0.454], ["C", "2a", 0.416, 0.1268, 0.2499], ["C", "2a", 0.4217, 0.749, 0.1457], ["H", "2a", 0.0482, 0.8337, 0.4295], ["H", "2a", 0.0709, 0.9475, 0.9294], ["H", "2a", 0.1336, 0.4858, 0.2858], ["H", "2a", 0.1645, 0.2021, 0.0884], ["H", "2a", 0.215, 0.9122, 0.6916], ["H", "2a", 0.2053, 0.565, 0.9053], ["H", "2a", 0.2847, 0.3764, 0.5923], ["H", "2a", 0.3429, 0.9337, 0.4025], ["H", "2a", 0.3875, 0.4502, 0.4237], ["H", "2a", 0.4038, 0.3033, 0.2197], ["H", "2a", 0.4312, 0.4406, 0.044], ["H", "2a", 0.4474, 0.5946, 0.7357], ["H", "2a", 0.4488, 0.7483, 0.5521], ["H", "2a", 0.4774, 0.1961, 0.7943], ["O", "2a", 0.3581, 0.2445, 0.5703], ["N", "2a", 0.1352, 0.5857, 0.6244], ["N", "2a", 0.1438, 0.1479, 0.3605]], "relaxed_in": "r²SCAN+rVV10", "starting_structure": "a measured one from the Crystallography Open Database"}, "ground_state": {"method": "r²SCAN+rVV10", "program": "our DFT code", "energy_above_hull_meV_per_atom": 169, "magnetic_order": "none"}, "notes_on_the_results": {"notes": ["What a shell has below the lowest energy that is counted, as in the 2s bands of N, O and F, is left out, so its count can be short. That limit may run through a band here, so the marks and centres of H 1s and N 2p may depend on it.", "The remaining notes are on the crystal's structure and ground state.", "Its volume ends 8% smaller than in the measured structure from which it began. The calculation leaves out thermal and zero-point expansion."]}, "run_times": {"this_property": ["Our DFT code, r²SCAN+rVV10 single point with density of states (58 atoms, 60 k-points, 350-point k-mesh for the density of states): 2.2 min on 16 vCPUs (AMD EPYC)."]}}